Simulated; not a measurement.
{"formula": "NiIrSb6", "space_group": "C2/m", "property": "plasma frequency and Fermi velocity", "method": {"name": "r²SCAN+rVV10", "program": "The DFT code and BoltzTraP2 26.3.1", "known_error": "In our tests on 28 metals, its plasma frequencies missed the measured ones by 13% in the median and were mostly too high, most of all in the magnets Fe and FeSn, at 1.7 and 2.6 times the measured."}, "notes": ["BoltzTraP2 interpolated the bands from 2858 irreducible k-points. The sums over the Fermi surface are at 300 K, without spin–orbit coupling. The plasma frequency is Drude's, unscreened. All electrons are taken to have one mean free path λ, which isn't calculated. Correlations that make electrons heavier are left out."], "structure": {"cell": {"a": 13.027, "b": 9.243, "c": 9.222, "beta": 134.91}, "sites": [["Ni", "4e", 0.25, 0.25, 0], ["Ir", "4f", 0.25, 0.25, 0.5], ["Sb", "4i", 0.1586, 0, 0.5072], ["Sb", "4i", 0.1636, 0, 0.8229], ["Sb", "8j", 0.0045, 0.3443, 0.6662], ["Sb", "8j", 0.156, 0.1618, 0.1519]], "relaxed_in": "r²SCAN+rVV10", "starting_structure": "a calculated one from the Alexandria database"}, "values": {"plasma_frequency_eV": 2.24, "rms_fermi_velocity_1e5_m_per_s": 3.39, "resistivity_times_mean_free_path_1e-16_ohm_m2": 36.5, "lowest_plasma_frequency_eV": 2.06, "highest_plasma_frequency_eV": 2.46, "resistivity_times_mean_free_path_along_best_axis_1e-16_ohm_m2": 29.7, "resistivity_times_mean_free_path_along_worst_axis_1e-16_ohm_m2": 43.3}, "ground_state": {"method": "r²SCAN+rVV10", "program": "dft", "energy_above_hull_meV_per_atom": 36, "magnetic_order": "none"}, "notes_on_the_results": {"notes": ["The plasma frequency is 2.46 eV along b, 2.17 at 8° from the normal to the ab plane and 2.06 at 8° from a, with a root mean square of 2.24. On their own k-mesh, these sums have 0.41 states per eV and atom at the Fermi level.", "The resistivity times λ is 29.7 × 10⁻¹⁶ Ω m² along b, 39.3 at 9° from the normal to the ab plane and 43.3 at 9° from a, with a harmonic mean of 36.5."]}, "run_times": {"this_property": ["r²SCAN+rVV10 single point with band energies, 11 runs (16 atoms, 108 k-points): from 24 s (bands at 57 k-points) to 1.9 min (bands at 953 k-points) on 16 vCPUs, summing to 14 min.", "BoltzTraP2, band interpolation and Boltzmann transport, 5 runs (16 atoms, 5 bands): from 2 s (375 irreducible k-points) to 35 s (2,858 irreducible k-points) on 4 vCPUs (Intel Xeon), summing to 48 s.", "Together these used 3.9 vCPU-hours."]}}